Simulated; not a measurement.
{"formula": "Ca2RhO4", "space_group": "Cmmm", "property": "magnetocrystalline anisotropy and orbital moments", "method": {"name": "r²SCAN with spin–orbit coupling, by second variation with a local stand-in for r²SCAN's exchange–correlation kernel in the spins' response", "program": "dft", "known_error": "Our tests hardly cover such a crystal, and so don't give its error."}, "notes": ["These values belong to the calculated collinear order, which may well not be the real one, and another order would have others.", "Orbital moments are means over a site's atoms, within atomic spheres, in second variation, and positive where parallel to the atom's spin.", "With 4d and 5d ions we have set three insulators against measurements, whose sizes are uncertain by a factor of two or three. For SrRu₂O₆ and NaOsO₃ r²SCAN gave the measured easy axis, but a smaller size, by up to about five times, or fifteen with canting left out. For (NH₄)₂ReF₆, with rubidium standing in for its ammonium, it gave about twice the size that a powder's susceptibility suggests, and the other sign.", "The finest k-mesh has 5,832 points, with 115 empty bands and a smearing of 0.1 eV.", "The anisotropy is for 0 K, and includes the dipolar energy. We haven't tested the orbital moments against measurements.", "An element's sites are numbered as they come in the structure.", "The remaining notes are on the crystal's structure and ground state.", "Without a U, r²SCAN can turn an insulating oxide or halide with moments into a metal.", "r²SCAN can give a metal moments that are too large, or that the real one lacks, and can choose the wrong order."], "caution": "Some of these results are doubtful; see the notes after them.", "values": {"anisotropy_constant_MJ_per_m3": 9.57, "anisotropy_energy_meV_per_magnetic_atom": 5.9, "easy_axis": "b", "hard_axis": "a", "direction_is_clear_of_the_known_error": null, "orbital_moments_μB": {"spins along b": {"Rh": 0.168, "O1": 0.001, "O2": 0.02}, "spins along c": {"Rh": 0.089, "O1": 0.014, "O2": 0.001}}}, "structure": {"cell": {"a": 6.779, "b": 9.112, "c": 3.199}, "sites": [["Ca", "4e", 0.25, 0.25, 0], ["Rh", "2c", 0.5, 0, 0.5], ["O", "4g", 0.3151, 0, 0], ["O", "4j", 0, 0.2772, 0.5]], "relaxed_in": "r²SCAN", "starting_structure": "a calculated one from the Open Quantum Materials Database"}, "ground_state": {"method": "r²SCAN", "program": "dft", "energy_above_hull_meV_per_atom": 25, "magnetic_order": "antiferromagnetic", "kind_of_order_is_decided_in_this_method": false}, "notes_on_the_results": {"notes": ["In the calculated order, spins are parallel out to 3.20 Å, and opposed in half of the Rh–Rh pairs at 5.68 Å and in none at 6.40 Å. The real crystal's pattern can be another.", "These values may be far off, even in sign, since it is an insulator whose Rh has 3 of one spin's d orbitals, and 1 of the other's, over 80% full. In a 4d or 5d ion with four d electrons, spin–orbit coupling may really cancel the moment.", "Spin–orbit coupling is added to the collinear state by second variation. In r²SCAN the spin moments within atomic spheres are Rh ±0.53, O1 ±0.10, O2 ±0.06 μB. Without spin–orbit coupling, and on a rough k-mesh, the gap is about 0.1 eV, though the ground state's bands touch or overlap between its points.", "The easiest direction comes out as b. Spins along c cost 5.90 meV per magnetic atom more, and along a, the hardest, 6.22. The barrier between the first two is K = 9.57 MJ/m³, to within about 1.02 from the k-points and their smearing. The order has less symmetry than the crystal, and this is for the domain whose spins are reversed by the shortest step along [1 −1 0] and kept by that along [110].", "In meV per magnetic atom, the energy along c less that along b is made of +5.91 from spin–orbit coupling in second variation and +0.00 from the dipolar fields of every atom's moment, an anion's too (without a sample's shape). Half the change in each element's spin–orbit energy is Ca −0.03, Rh +5.82, O +0.17. That splits what two elements cause together equally between them, and would add up to the first part if second order were exact.", "The remaining notes are on the crystal's structure and ground state.", "The magnetic order is undecided, since the lowest states are too close to rank with confidence.", "The ground state leaves out spin–orbit coupling, which is strong on Rh, and can change or remove the moments, and with them the order and any gap."]}, "run_times": {"this_property": ["r²SCAN single point with force-theorem magnetic anisotropy, 3 runs (14 atoms, 216 k-points, spin-polarised): from 68 s to 10 min (5,832-point k-mesh for the non-self-consistent bands) on 16 vCPUs (AMD EPYC), summing to 14 min.", "pymatgen, Ewald sums of magnetic dipoles: 1 s on 4 vCPUs (AMD EPYC).", "Together these used 3.7 vCPU-hours."]}}